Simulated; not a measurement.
{"material": "amorphous Nb₀.₆Si₀.₄O₂.₃ on Ge", "family": "amorphous insulators on silicon, germanium and other cubic channels", "design": {"channel": "Ge", "host": "Nb", "guest": "Si", "share": 0.4, "nitrogen": 0}, "what": "one cell of amorphous Nb₀.₆Si₀.₄O₂.₃", "formula": "Nb18O69Si12", "method": "Quenched from the melt with the learned potential PET-MAD, which also gave the vibrations, and relaxed with its cell in r²SCAN (our DFT code). The gap with vibrations is from one snapshot, so its difference from the gap at rest is noisy. A gap is at Γ. It passes over one filled level for every 20 anions, and up to as many empty ones that are spread over fewer than ten atoms. The number of empty levels that are passed over is 3 in r²SCAN, 3 in HSE06, and in dielectric-dependent PBE0 3 at rest and 2 in the snapshot. So those four gaps may not all end on the same level. With 2 empty levels passed over in each, and the same filled ones, the gaps would be 3.81, 4.90, 6.30 and 5.81 eV. Our DFT code is version 0.2.0, and VASP is version 6.6.1, in our patched build r10. PET-MAD gives forces in two ways, as the gradient of its energy and by a quicker direct prediction, which needn't agree with it. This cell was quenched with the gradient, and the glasses in the method's own check against measurements with the direct forces. The optical permittivity is from r²SCAN in VASP.", "check_against_measurements": {"summary": "This method failed its check, against internal photoemission from one group on 12 channels and photoemission from seven groups on silicon. Between channels, a change in the insulator's conduction edge over the channel's valence edge was 0.68 eV off (root mean square), where 0.5 was allowed and predicting no change gives 0.70. A change of insulator was 0.69 eV off for electrons, against 0.64, and 0.87 for holes, against 0.92. Without silica, both were about twice as far off as predicting no change. Against internal photoemission, the conduction edges of insulators other than silica lay 0.5 eV too low on silicon, on average, and 0.5 eV too high on germanium. Barriers for holes were 0.7 eV too high on average, and Al₂O₃'s and HfO₂'s on silicon 0.9 to 2.3 eV too high. Nine of the alloy channels weren't compared, SiGe among them. The channel's gap, which the barrier for electrons subtracts, is unchecked, as are the density, the permittivity and the bonds.", "properties": {}}, "caveats": ["By our own rule, a cell is partly crystallised if its cations' strongest Bragg peak is over half a perfect crystal's. Glassy ones have 0.15 to 0.4 of it, and some lie between.", "The hybrid's gaps of these glasses can miss those of real films by about 2 eV either way. Silica's is 9.9 eV against a measured 8.9 (Afanas'ev and Stesmans, 2000)."], "quench_ps": 13.8, "partly_crystallised": false, "density_g_cm3": 3.063, "optical_permittivity_zz": 3.162, "gap_ev": {"r2scan": 3.899, "hse06": 4.991, "dielectric_dependent_pbe0": 6.389, "dielectric_dependent_pbe0_with_vibrations": 5.814}, "cations": {"Nb": {"anions_around": 5.333, "median_bond_angstrom": 1.929}, "Si": {"anions_around": 4.0, "median_bond_angstrom": 1.622}}, "largest_force_left_ev_angstrom": 0.054, "structure_from_learned_potential": {"lattice_angstrom": [[11.97, 0.0, 0.0], [0.0, 11.97, 0.0], [0.0, 0.0, 11.97]], "sites_fractional": [["O", 0.8565, 0.6037, 0.6504], ["Nb", 0.2041, 0.8291, 0.3777], ["Nb", 0.6361, 0.857, 0.5639], ["Nb", 0.0261, 0.0425, 0.994], ["O", 0.4813, 0.8323, 0.048], ["O", 0.7156, 0.0799, 0.7265], ["O", 0.0799, 0.7514, 0.4426], ["Nb", 0.5712, 0.7367, 0.1423], ["Nb", 0.8158, 0.8771, 0.3189], ["O", 0.7864, 0.595, 0.0038], ["O", 0.8736, 0.058, 0.0308], ["O", 0.9048, 0.3199, 0.3727], ["Nb", 0.0382, 0.9373, 0.7661], ["Si", 0.149, 0.2948, 0.0087], ["O", 0.4455, 0.1903, 0.988], ["O", 0.5414, 0.1977, 0.7631], ["O", 0.7367, 0.7553, 0.1617], ["O", 0.3875, 0.0208, 0.6669], ["Si", 0.8526, 0.7286, 0.7028], ["O", 0.0365, 0.2161, 0.0242], ["Si", 0.2677, 0.9968, 0.6037], ["Nb", 0.8601, 0.6528, 0.1303], ["O", 0.7374, 0.3056, 0.6838], ["O", 0.6733, 0.5048, 0.8172], ["O", 0.2309, 0.1193, 0.5579], ["O", 0.0107, 0.8979, 0.9201], ["O", 0.5781, 0.5595, 0.3552], ["O", 0.0661, 0.5676, 0.3162], ["O", 0.0789, 0.0768, 0.852], ["Nb", 0.8497, 0.3523, 0.2279], ["O", 0.1992, 0.5733, 0.1411], ["O", 0.5486, 0.6058, 0.0924], ["Si", 0.8552, 0.5319, 0.5373], ["O", 0.3541, 0.3189, 0.5321], ["O", 0.7084, 0.3876, 0.2956], ["O", 0.8937, 0.2307, 0.8304], ["O", 0.6932, 0.8407, 0.4071], ["Nb", 0.1452, 0.4504, 0.2333], ["O", 0.8485, 0.3604, 0.0532], ["O", 0.2535, 0.1599, 0.3399], ["O", 0.2401, 0.2203, 0.9423], ["O", 0.4177, 0.5314, 0.5053], ["Si", 0.9987, 0.6702, 0.3701], ["O", 0.9345, 0.0291, 0.6963], ["O", 0.5574, 0.3679, 0.4586], ["O", 0.7716, 0.8058, 0.626], ["Nb", 0.5395, 0.0352, 0.7053], ["O", 0.5027, 0.4073, 0.6697], ["O", 0.2032, 0.3476, 0.1184], ["Nb", 0.4617, 0.6594, 0.4154], ["O", 0.6521, 0.2988, 0.9091], ["O", 0.8195, 0.1998, 0.1959], ["Si", 0.7806, 0.5691, 0.8702], ["O", 0.0875, 0.391, 0.9314], ["O", 0.5044, 0.7454, 0.2818], ["O", 0.2744, 0.9045, 0.5053], ["O", 0.117, 0.0084, 0.1147], ["O", 0.7337, 0.4904, 0.496], ["O", 0.7982, 0.6955, 0.8228], ["Nb", 0.2304, 0.2502, 0.462], ["O", 0.3647, 0.7945, 0.8369], ["O", 0.2216, 0.7653, 0.0288], ["O", 0.5232, 0.7506, 0.5251], ["O", 0.3151, 0.9192, 0.265], ["O", 0.6018, 0.0104, 0.5527], ["Si", 0.1468, 0.6969, 0.1207], ["Si", 0.4569, 0.4071, 0.5415], ["Si", 0.3235, 0.1312, 1.0], ["O", 0.3155, 0.0072, 0.9452], ["O", 0.124, 0.9667, 0.3451], ["Nb", 0.345, 0.8485, 0.9666], ["O", 0.5549, 0.0153, 0.8681], ["O", 0.8489, 0.5297, 0.2122], ["Nb", 0.6232, 0.359, 0.7627], ["O", 0.5709, 0.8777, 0.7081], ["Nb", 0.9335, 0.3491, 0.9293], ["O", 0.8956, 0.9509, 0.4105], ["Nb", 0.582, 0.1557, 0.9305], ["O", 0.1773, 0.9443, 0.6934], ["O", 0.0124, 0.6803, 0.0849], ["Nb", 0.8386, 0.1592, 0.6991], ["O", 0.9683, 0.7974, 0.7179], ["O", 0.3062, 0.1208, 0.1309], ["O", 0.9325, 0.4241, 0.5625], ["O", 0.7699, 0.9849, 0.2089], ["O", 0.8833, 0.4777, 0.8538], ["O", 0.9026, 0.6171, 0.4466], ["Si", 0.9508, 0.3073, 0.4973], ["O", 0.9192, 0.7452, 0.2818], ["O", 0.0825, 0.2808, 0.504], ["O", 0.8849, 0.2045, 0.5554], ["Si", 0.782, 0.09, 0.1263], ["Si", 0.6463, 0.4516, 0.3979], ["Nb", 0.2236, 0.0351, 0.241], ["O", 0.3161, 0.7064, 0.3896], ["O", 0.1513, 0.7682, 0.2346], ["O", 0.668, 0.1133, 0.0573], ["O", 0.0078, 0.3839, 0.2014], ["O", 0.2173, 0.3822, 0.353]]}, "structure_after_r2scan": {"lattice_angstrom": [[11.624, -0.477, -0.193], [-0.477, 11.566, -0.097], [-0.193, -0.097, 12.58]], "sites_fractional": [["O", 0.8568, 0.5823, 0.6498], ["Nb", 0.2149, 0.8442, 0.3713], ["Nb", 0.6814, 0.878, 0.5635], ["Nb", 0.0224, 0.0223, 0.0066], ["O", 0.4887, 0.8449, 0.0376], ["O", 0.6931, 0.0854, 0.7968], ["O", 0.0841, 0.7628, 0.4325], ["Nb", 0.5774, 0.7567, 0.1334], ["Nb", 0.8113, 0.8726, 0.289], ["O", 0.7797, 0.5941, 0.0063], ["O", 0.8692, 0.0097, 0.0573], ["O", 0.8556, 0.2801, 0.3839], ["Nb", 0.0392, 0.9437, 0.7737], ["Si", 0.1342, 0.292, 0.022], ["O", 0.4603, 0.2022, 0.9769], ["O", 0.5258, 0.2129, 0.7698], ["O", 0.751, 0.7548, 0.1579], ["O", 0.3954, 0.0293, 0.6534], ["Si", 0.8616, 0.7082, 0.7081], ["O", 0.0203, 0.1979, 0.0256], ["Si", 0.2659, 0.0084, 0.5998], ["Nb", 0.863, 0.6389, 0.1333], ["O", 0.7322, 0.2917, 0.6804], ["O", 0.6555, 0.4992, 0.8291], ["O", 0.2331, 0.1304, 0.5492], ["O", 0.0196, 0.8837, 0.9209], ["O", 0.5877, 0.5715, 0.3487], ["O", 0.0579, 0.567, 0.3189], ["O", 0.0666, 0.0766, 0.8637], ["Nb", 0.8321, 0.3283, 0.2386], ["O", 0.2031, 0.5735, 0.1567], ["O", 0.5399, 0.6174, 0.0935], ["Si", 0.8544, 0.5215, 0.5331], ["O", 0.3316, 0.3557, 0.5426], ["O", 0.6874, 0.3777, 0.2905], ["O", 0.8941, 0.2186, 0.821], ["O", 0.7617, 0.8866, 0.4319], ["Nb", 0.1395, 0.4497, 0.2459], ["O", 0.8454, 0.3395, 0.0653], ["O", 0.2802, 0.1828, 0.3406], ["O", 0.239, 0.2366, 0.9635], ["O", 0.4389, 0.5642, 0.5051], ["Si", 0.9939, 0.6695, 0.3715], ["O", 0.9072, 0.0073, 0.7133], ["O", 0.5264, 0.3744, 0.4392], ["O", 0.7765, 0.7849, 0.6361], ["Nb", 0.5396, 0.0129, 0.7223], ["O", 0.5246, 0.4198, 0.6464], ["O", 0.1797, 0.3394, 0.1371], ["Nb", 0.4794, 0.6815, 0.4014], ["O", 0.6899, 0.2922, 0.8985], ["O", 0.7973, 0.1714, 0.196], ["Si", 0.7736, 0.5611, 0.8801], ["O", 0.0701, 0.3896, 0.9535], ["O", 0.5294, 0.7666, 0.2722], ["O", 0.2703, 0.9112, 0.5072], ["O", 0.1279, 0.0127, 0.1173], ["O", 0.7278, 0.4754, 0.4867], ["O", 0.8075, 0.6828, 0.8228], ["Nb", 0.2274, 0.2594, 0.4569], ["O", 0.3382, 0.8054, 0.8376], ["O", 0.2314, 0.7662, 0.0384], ["O", 0.5541, 0.7953, 0.491], ["O", 0.3377, 0.9425, 0.2719], ["O", 0.68, 0.0375, 0.6032], ["Si", 0.156, 0.698, 0.1281], ["Si", 0.4551, 0.4305, 0.5339], ["Si", 0.332, 0.1494, 0.0059], ["O", 0.2993, 0.0195, 0.9559], ["O", 0.1414, 0.9823, 0.3381], ["Nb", 0.3448, 0.8622, 0.9636], ["O", 0.5056, 0.004, 0.8636], ["O", 0.8448, 0.5093, 0.2066], ["Nb", 0.6178, 0.3523, 0.7507], ["O", 0.5688, 0.8662, 0.6856], ["Nb", 0.9104, 0.3344, 0.9379], ["O", 0.9215, 0.9764, 0.279], ["Nb", 0.5967, 0.1575, 0.9187], ["O", 0.1705, 0.9685, 0.6882], ["O", 0.0168, 0.6716, 0.0912], ["Nb", 0.8193, 0.1423, 0.7039], ["O", 0.9817, 0.7866, 0.722], ["O", 0.3325, 0.1396, 0.1331], ["O", 0.9366, 0.4164, 0.5422], ["O", 0.7041, 0.955, 0.197], ["O", 0.8723, 0.4685, 0.8676], ["O", 0.9015, 0.6213, 0.455], ["Si", 0.9353, 0.2873, 0.4905], ["O", 0.9125, 0.7329, 0.2822], ["O", 0.0679, 0.2655, 0.4648], ["O", 0.8935, 0.1921, 0.5775], ["Si", 0.763, 0.0571, 0.1237], ["Si", 0.6347, 0.4497, 0.3866], ["Nb", 0.2467, 0.0549, 0.2396], ["O", 0.3312, 0.723, 0.3771], ["O", 0.1589, 0.7777, 0.2336], ["O", 0.6685, 0.09, 0.0344], ["O", 0.9937, 0.3571, 0.2409], ["O", 0.2273, 0.402, 0.3556]]}, "run_times": ["r²SCAN and HSE06 on the channel's crystal in our DFT code (8 atoms): 44 s on 16 vCPUs (Intel Xeon).", "melt and quench of the insulator on the channel with PET-MAD, 10 runs (236 atoms): 551 to 1,412 s each on 16 vCPUs (AMD EPYC, Intel Xeon).", "r²SCAN relaxation of the stack in our DFT code, 10 runs (236 atoms): 270 to 757 s each on 16 vCPUs (AMD EPYC, Intel Xeon).", "melt, quench and vibrations of the glass with PET-MAD, on its energy's gradient, 6 runs (99 atoms): 3,130 to 3,443 s each on 4 vCPUs (AMD EPYC).", "r²SCAN relaxation of the glass in our DFT code, 6 runs (99 atoms): 164 to 548 s each on 16 vCPUs (AMD EPYC, Intel Xeon).", "levels of the glass in our DFT code, once with HSE06 and twice with dielectric-dependent PBE0, 6 runs (99 atoms): 202 to 544 s each on 16 vCPUs (AMD EPYC, Intel Xeon)."]}